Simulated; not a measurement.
{"formula": "Bi8Se9", "space_group": "R-3m", "property": "dilute substitutional solute", "of": {"solute": "Sr"}, "method": {"name": "r²SCAN+rVV10 supercell, relaxed in a fixed cell and corrected for its strain", "program": "dft", "known_error": "In pure non-magnetic metals, plain r²SCAN missed 22 measured heats of solution by 0.13 eV on average and up to 0.5, 32 changes of volume by 0.6 Å³ and up to 3.8, with transition metals' the worst, and 18 bindings with a vacancy by 0.07 eV and up to 0.2, and all three heats at saturation were 0.3 to 0.7 eV too high; no compound was checked."}, "notes": ["One atom of Sr took the place of one of Bi or Se in a supercell of 136 atoms that repeats every 11.1 Å, and the atoms were relaxed in the fixed cell. Each of nine unlike sites was calculated.", "An element's sites are numbered in the order in which the structure lists them.", "The values leave out spin–orbit coupling."], "caution": "Some of these results are doubtful; see the notes after them.", "structure": {"cell": {"a": 4.19, "c": 99.802}, "sites": [["Bi", "6c", 0, 0, 0.1154], ["Bi", "6c", 0, 0, 0.1755], ["Bi", "6c", 0, 0, 0.3525], ["Bi", "6c", 0, 0, 0.4106], ["Se", "3a", 0, 0, 0], ["Se", "6c", 0, 0, 0.0621], ["Se", "6c", 0, 0, 0.2367], ["Se", "6c", 0, 0, 0.2989], ["Se", "6c", 0, 0, 0.4643]], "relaxed_in": "r²SCAN+rVV10", "starting_structure": "a calculated one from the Materials Project"}, "values": {"replaces": "Bi", "site": ["Bi", "6c", 0, 0, 0.4106], "heat_of_solution_from_its_element_eV": -3.81, "chemical_potential_of_the_replaced_atom_for_that_heat_from_its_element_eV": 0.0, "heat_of_solution_at_saturation_eV": 0.27, "change_of_volume_Å3_per_solute_atom": 0.4}, "ground_state": {"method": "r²SCAN+rVV10", "program": "dft", "energy_above_hull_meV_per_atom": 4, "magnetic_order": "none"}, "notes_on_the_results": {"notes": ["Its heat of solution on Bi4 is −3.81 eV, counted from fcc Sr (space group Fm-3m, ferromagnetic in r²SCAN+rVV10, unlike the real metal; the moments lower that metal by about 8 meV per Sr atom), so dissolving it gives off heat. That is for the growth of the host that favours the solute most, with a chemical potential, counted from the element at 0 K, of 0.00 eV for Bi, in equilibrium with elemental Bi. The heat would be −3.81 eV on Bi1, −3.68 eV on Bi3, −1.60 eV on Bi2, −1.10 eV on Se2, −1.02 eV on Se4, −0.42 eV on Se5, −0.10 eV on Se1 and 1.01 eV on Se3, in the growth that favours each. At saturation the heat on Bi4 is 0.27 eV, with chemical potentials, counted from the elements at 0 K, of −4.08 eV for Sr and 0.00 eV for Bi, in equilibrium with elemental Bi, solid Bi₂Se₃ from the Materials Project and solid Sr₄Bi₆Se₁₃ from the Materials Project. The higher the heat at saturation, the less dissolves.", "With the Sr on Bi4, relaxing moves the nearest atoms: 6 Se by 0.02 to 0.20 Å outwards. The Sr stays on the site, and as nearest neighbours has 6 Se at 3.05 to 3.11 Å. By the cell's stress and the host's bulk modulus, each atom of Sr would swell the crystal by 0.4 Å³, or 1% of a mean atom's volume. The solute is set against the supercell relaxed without it, which lies 0.03 eV above the undistorted crystal. This state has no moments, and no run started with one on the solute.", "On Bi1 the Sr would change the volume by −0.9 Å³, and has 6 Se at 3.05 to 3.09 Å. On Bi3 it would change the volume by −2.4 Å³, and has 6 Se at 3.05 to 3.11 Å. On Bi2 it would change the volume by +1.5 Å³, ends 0.79 Å off the site, and has 3 Se at 3.10 Å and 3 Bi at 3.47 Å. On Se2 it would change the volume by +13.9 Å³, ends 1.06 Å off the site, and has 3 Se at 3.00 to 3.06 Å and 2 Bi at 3.42 to 3.52 Å.", "No site between the atoms was calculated. Each cell was relaxed again after the Sr had been pushed 0.3 Å off its place, so that no symmetry could hold it. That lowered the cell's energy by 2.00 eV for the lone Sr on Se1, and the results above are for that form. A lower form may still have been missed. Zero-point motion and the entropy of vibrations are left out.", "Only the neutral solute was calculated. The host's bands only touch or overlap slightly, so the real crystal may have a gap, and a charged solute may then cost less.", "The remaining notes are on the crystal's structure and ground state.", "The ground state's bands, in r²SCAN+rVV10, touch or overlap only slightly, and that functional can close a real gap.", "Spin–orbit coupling takes the ground state's density of states at the Fermi level from 0.04 to 0.09 per eV per atom."]}, "run_times": {"this_property": ["Choice of a supercell: 2 s on 16 vCPUs (AMD EPYC).", "r²SCAN+rVV10 single point (17 atoms, 96 k-points): 29 s on 16 vCPUs (AMD EPYC).", "r²SCAN+rVV10 single point, 32 runs: from 28 s (17 atoms, 96 k-points) to 13 min (136 atoms, 12 k-points, spin-polarised) on 16 vCPUs (AMD EPYC), summing to 2.8 h.", "r²SCAN+rVV10 relaxation in a fixed cell, 31 runs (136 atoms, 4 k-points): from 2.3 min (7 steps) to 26 min (33 steps) on 16 vCPUs (AMD EPYC), summing to 3.4 h.", "Together these used 99 vCPU-hours.", "Its runs, timed or not, include those on the perfect crystal, but not any shared ones behind its elements' energies and its competing phases."]}}